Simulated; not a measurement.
{"formula": "InSbS4", "space_group": "Imma", "property": "band gap under pressure", "method": {"name": "r²SCAN, from cells of slightly less and more volume with the shape and atoms relaxed, at 0 K", "program": "dft", "known_error": "In our tests of r²SCAN on nine mostly stiff crystals without moments, the gap's dE/d ln V was on average 1.0 eV from the measured one and its dE/dP 7 meV per GPa, though a soft crystal's error per GPa can be many times that."}, "notes": ["The slopes leave out spin–orbit coupling, which can change them."], "caution": "The crystal's structure or ground state is in some doubt; see the notes after the results.", "structure": {"cell": {"a": 7.284, "b": 7.559, "c": 10.475}, "sites": [["In", "4a", 0, 0, 0], ["Sb", "4c", 0.25, 0.25, 0.25], ["S", "8h", 0, 0.0116, 0.2543], ["S", "8i", 0.249, 0.25, 0.0126]], "relaxed_in": "r²SCAN", "starting_structure": "a calculated one from the Alexandria database"}, "values": {"gap_slope_with_pressure_meV_per_GPa": -41.2, "gap_slope_with_log_volume_eV": 1.68, "least_direct_gap_slope_with_log_volume_eV": 2.2, "hydrostatic_bulk_modulus_GPa": 40.8}, "ground_state": {"method": "r²SCAN", "program": "dft", "energy_above_hull_meV_per_atom": 73, "band_gap_eV": 0.29, "band_gap_with_spin_orbit_eV": 0.3, "magnetic_order": "none"}, "notes_on_the_results": {"notes": ["With 1% less and more volume (steps of 0.01 in ln V), and the shape and atoms relaxed, the pressure changes by +0.42 and −0.40 GPa, which is a bulk modulus of 40.8 GPa. Each 1% of volume changes a by 0.26%, b by 0.40% and c by 0.34%.", "The r²SCAN gap changes by −17 meV when squeezed and by +16 meV when stretched, so dE/d ln V is 1.68 eV and dE/dP is −41.2 meV per GPa.", "The least direct gap changes by −22 meV when squeezed and by +22 meV when stretched, so its dE/d ln V is 2.20 eV and its dE/dP is −53.8 meV per GPa.", "The remaining notes are on the crystal's structure and ground state.", "In r²SCAN, a gap as narrow as this crystal's is often half the real one, or less."]}, "run_times": {"this_property": ["r²SCAN relaxation in a fixed cell, 6 runs (12 atoms, 5×5×5 k-mesh): from 6 s (1 step) to 14 s (5 steps) on 16 vCPUs (AMD EPYC), summing to 62 s.", "r²SCAN single point with band energies, 3 runs (12 atoms, 72 k-points, bands at 92 k-points): 9 to 10 s each on 16 vCPUs (AMD EPYC), summing to 29 s.", "Together these used 24 vCPU-minutes."]}}